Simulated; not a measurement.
{"what": "the N 1s, Si 2p and O 1s XPS lines at a defect", "defect": "a dangling bond on Si, backed by three Si (a centre of the Pb family)", "passivant": "NH₂", "place": "0.9 Å into the Si from interface 1, Si(001) under SiO₂", "stack": "SiO₂ on Si(001) (model 3)", "series": ["XPS lines: one dangling bond's passivants (at H106, a dangling bond on Si, backed by three Si (a centre of the Pb family)) in a stack of SiO₂ on Si(001) (model 3), by the passivant"], "model": "The clean cell has 208 atoms and is 10.9 × 10.9 Å in the plane. It repeats 18 Å of Si and 12 Å of amorphous SiO₂, with no vacuum. In the plane the Si has r²SCAN's lattice constant (a = 5.444 Å). The film is one small, fully bonded network of about 2.2 g/cm³, which stands in for the glass. The channel's atoms with one, two and three bonds to O number 2, 5 and 2 at interface 1, and 2, 5 and 0 at interface 2. The cell is one of 48 networks that were annealed by switching bonds under a model of springs, with six H atoms on chosen sorts of site. The learned potential PET-MAD relaxed the lowest, and r²SCAN chose among eight for a low energy, a clean gap, a small field in the channel and a usual density. The cell was aged until 47 anneals and pushes with PET-MAD proposed nothing that r²SCAN put 0.01 eV lower. r²SCAN then relaxed its atoms and its period. A real interface has many local structures, and this is only one. The disorder of so small a cell leaves a built-in field of about 0.5 V/nm in the film, in HSE06, which shifts its levels with depth.", "method": "XPS binding energies by ΔSCF in VASP 6.6.1, with plane waves to 420 eV and PAW potentials, in the screened hybrid HSE06, the meta-GGA r²SCAN and the GGA PBEsol, each self-consistent. A binding energy is the total energy with one core electron taken from one atom, less the ground state's, with the atoms held. The valence electrons relax about the hole. The hole is spherical and has no spin, and the other core electrons are frozen, so there are no multiplets, spin–orbit splittings, satellites or widths. The structures were relaxed beforehand in our DFT code's HSE06. The runs have the one k-point (¼, ¼, ¼). The electron leaves the cell, and the hole's periodic images are removed by this study's own solution of Komsa and Pasquarello's model, with the layers' calculated optical permittivities. That leaves a lone hole at its nearest interface, with the thick layer on each side going on for ever, and with any layer of under 8.5 Å between them as it is. No layer has free carriers. The defect has the lowest form that a search found near its site, from starts that were built by rule or proposed by learned potentials. It's named as it was built, and its bonds show what it became. Only a few of the added and near atoms have a hole. Most near ones were picked for a bond to an added atom or for the largest change of their potential in our DFT code, so they aren't typical. Each charge has the spin that a search for lower electronic states found in our DFT code, and keeps it with the hole. Of the charges that stayed at the defect, those given are up to three that HSE06 has lowest as the Fermi level crosses the gap of Si, with the one at its top, and the neutral one of a bare O vacancy. None under −4 was tried, and those over +4 only for some impurities and added protons. The defect's own images are removed by that model too, with static permittivities, and its cell is lined up with the clean stack at the far atoms. The PAW files are H, N, O and Si_GW. VASP's warning from BRMIX comes once, as a charged cell's run starts from neutral atoms' densities, and is harmless there. Where mixing didn't settle, a run went on by direct minimisation, and any error from FEXCP is that first try's.", "known_errors": "Against measurements, this study's HSE06 values (r²SCAN's at metals) were off on average by 0.32 eV (28.4%) in 55 shifts of atoms at interfaces or defects (with the right sign in 50 of the 51 of 0.3 eV or more), 0.33 eV (12.1%) in 16 shifts between layers (with the right sign in 16 of the 16 of 0.3 eV or more) and 0.42 eV (42% of a typical shift of 1 eV) in 38 lines counted from another element's or from a metal's Fermi level. Our marks are 25% with nine right signs in ten for each of the first two groups, and 0.5 eV for the third. By those, the first misses. Without GeO₂'s values, whose miss led us to change Ge's PAW file, the first group was 0.29 eV (26.6%) off, and the first misses. 49 more measured values have no calculated one. A measured peak's assignment to a bonding is itself often inferred, and some were measured on another shell, as Ga's and Ge's 3d. Of the shifts in the first two groups, Si's 36 were 0.20 eV (10.8%) off; O's 12 were 0.50 eV (32.1%) off. As a test of the frozen core, HSE06's shifts between gas molecules were set against all-electron ΔSCF in PySCF: N 1s was, on average over 5 shifts, 0.07 eV (2%) off; Si 2p was, on average over 5 shifts, 0.26 eV (12%) too large; O 1s was, on average over 15 shifts, 0.02 eV (1%) off. In r²SCAN, a cell of twice the area moved six shifts in three clean stacks by up to 0.04 eV (4% of a shift of 1 eV), and a 4 × 4 mesh of k-points by up to 0.01. A shift between two layers includes this model's interface dipole. Its error can only be judged from the band offsets, which have the functional's own error too. In our DFT code's HSE06 its barrier for holes from Si into amorphous SiO₂, as a mean over its interfaces, is 0.69 eV (15%) under the median of 4 laboratories' measurements. Over this study's defects the size checks average 0.02, 0.03 and 0.07 eV at charges 0, ±1 and ±2 (about 9, 3 and 6% of the initial-state changes), though far-reaching forms have none. At ±3 and ±4, where few have one, the correction for the defect's images averages 0.4 eV (25%). No higher charge has one, so those are the least sure. ", "conventions": "A shift is positive where the binding energy is higher, and counts from a layer's mean line in the clean stack: Si 2p from that of the Si and O 1s from that of the amorphous SiO₂. A mean line is that of the layer's regular inner atoms, with their mean initial state and the mean screening of up to three of them. A shift's initial-state part is that of the core's Kohn–Sham level in the ground state, and its final-state part is the rest, which comes from how the hole is screened. Each binding energy is calculated as a difference from the same line in a gas, and put on an absolute scale by the measured N 1s at 405.56 eV in NH₃ (as given in Huang, J. Chem. Theory Comput., 20, 7990, 2024), Si 2p at 107.3 eV in SiH₄ (as given in Ozaki, arXiv:1607.05544, 2016) and O 1s at 539.9 eV in H₂O (as given in Huang, J. Chem. Theory Comput., 20, 7990, 2024). A shift uses no measured value. The valence edge of Si is its bulk's, at the layer's middle in the clean stack, in each functional's own bands, and a crystal's includes spin–orbit coupling. Its distance from this cell's last filled level is our DFT code's, with r²SCAN's for PBEsol. A measurement from the Fermi level is higher by that level's height over the edge. An IAO charge is an atom's charge in our DFT code's intrinsic atomic orbitals, in HSE06, without the hole. Atoms keep their numbers in the clean stack. A depth counts from the plane that divides two layers, which an interface's own atoms can lie on either side of. Both interfaces are Si(001) under SiO₂. Added atoms follow the last. A change is an atom's binding energy with the defect, less its own in the clean stack. Places in Å count from the defect's centre, with z across the layers.", "mean_lines_of_the_clean_stack": [{"line": "Si 2p", "layer": "Si", "inner_atoms": 72, "of_which_a_hole_counts_in_the_mean": 1, "shift_eV": "the zero", "Si 2p binding energy from the valence edge of Si, eV": {"HSE06": 99.15, "r²SCAN": 99.28, "PBEsol": 99.6}, "standard_deviation_of_their_initial_state_shifts_in_PBEsol_eV": 0.08, "slope_of_the_layer's_initial_state_shifts_along_z_in_PBEsol_eV_per_nm": -0.02, "part of the line that is screening by the other layers, in the continuum model, eV": 0.02}, {"line": "Si 2p", "layer": "amorphous SiO₂", "inner_atoms": 17, "of_which_a_hole_counts_in_the_mean": 3, "shift_eV": {"HSE06": 4.18, "r²SCAN": 4.29, "PBEsol": 3.9}, "Si 2p binding energy from the valence edge of Si, eV": {"HSE06": 103.33, "r²SCAN": 103.57, "PBEsol": 103.5}, "standard_deviation_of_their_initial_state_shifts_in_PBEsol_eV": 0.23, "slope_of_the_layer's_initial_state_shifts_along_z_in_PBEsol_eV_per_nm": 0.71, "part of the line that is screening by the other layers, in the continuum model, eV": -0.23}, {"line": "O 1s", "layer": "amorphous SiO₂", "inner_atoms": 27, "of_which_a_hole_counts_in_the_mean": 3, "shift_eV": "the zero", "O 1s binding energy from the valence edge of Si, eV": {"HSE06": 532.31, "r²SCAN": 532.62, "PBEsol": 532.79}, "standard_deviation_of_their_initial_state_shifts_in_PBEsol_eV": 0.16, "slope_of_the_layer's_initial_state_shifts_along_z_in_PBEsol_eV_per_nm": 0.71, "part of the line that is screening by the other layers, in the continuum model, eV": -0.23}], "the_same_atoms_in_the_clean_stack": [{"atom": "Si100", "place": "0.9 Å into the Si from interface 1", "bonds_angstrom": {"H106": 1.488, "Si105": 2.307, "Si92": 2.325, "Si93": 2.361}, "iao_charge": 0.04, "Si 2p shift, eV": {"HSE06": 0.0, "r²SCAN": 0.02, "PBEsol": -0.04}, "parts_of_PBEsol's_shift_eV": {"initial_state": -0.34, "final_state": 0.3}}, {"atom": "O172", "place": "3.0 Å into the amorphous SiO₂ from interface 1", "bonds_angstrom": {"Si135": 1.612, "Si127": 1.619}, "bond_angles_degrees": [138], "iao_charge": -0.92, "O 1s shift, eV": {"HSE06": -0.17, "r²SCAN": -0.18, "PBEsol": -0.17}, "parts_of_PBEsol's_shift_eV": {"initial_state": -0.1, "final_state": -0.07}}], "with_the_defect": [{"charge": "0", "net_spin_moment_mu_B": 0, "Fermi levels at which our DFT code's HSE06 has it lowest of the charges that stayed at the defect, in eV over the valence edge of Si where that layer comes nearest, in a gap of 1.13 eV": [0.0, 1.13], "place": "0.1 Å into the amorphous SiO₂ from interface 1", "new_bonds_angstrom": {"Si100–N209": 1.71, "N209–H210": 1.0, "N209–H211": 1.01}, "atoms_with_a_hole": [{"atom": "N209", "which": "added", "place": "0.2 Å into the amorphous SiO₂ from interface 1", "bonds_angstrom": {"H210": 1.005, "H211": 1.009, "Si100": 1.709}, "bond_angles_degrees": [111, 119, 121], "iao_charge": -0.92, "N 1s binding energy from the valence edge of Si, eV": {"HSE06": 397.27, "r²SCAN": 397.56, "PBEsol": 397.71}}, {"atom": "Si100", "which": "bonded to the added N", "place": "0.8 Å into the Si from interface 1", "bonds_angstrom": {"N209": 1.709, "Si105": 2.296, "Si92": 2.328, "Si93": 2.389}, "iao_charge": 0.43, "Si 2p shift, eV": {"HSE06": 0.26, "r²SCAN": 0.28, "PBEsol": 0.21}, "parts_of_PBEsol's_shift_eV": {"initial_state": -0.18, "final_state": 0.39}, "change_eV": {"HSE06": 0.26, "r²SCAN": 0.26, "PBEsol": 0.24}, "parts_of_PBEsol's_change_eV": {"initial_state": 0.16, "final_state": 0.08}}, {"atom": "O172", "which": "3.5 Å from the defect's centre", "place": "3.0 Å into the amorphous SiO₂ from interface 1", "bonds_angstrom": {"Si135": 1.619, "Si127": 1.626}, "bond_angles_degrees": [137], "iao_charge": -0.93, "O 1s shift, eV": {"HSE06": -0.09, "r²SCAN": -0.09, "PBEsol": -0.08}, "parts_of_PBEsol's_shift_eV": {"initial_state": 0.07, "final_state": -0.15}, "change_eV": {"HSE06": 0.08, "r²SCAN": 0.08, "PBEsol": 0.09}, "parts_of_PBEsol's_change_eV": {"initial_state": 0.17, "final_state": -0.08}}], "near_atoms_angstrom": {"N209": [-0.15, -0.03, 0.16], "H210": [-0.98, 0.38, -0.23], "H211": [0.2, 0.51, 0.94], "Si100": [0.93, -0.87, -0.87], "O107": [-2.1, 1.34, -1.7], "Si105": [2.35, -1.97, 0.56], "Si92": [-0.27, -2.26, -2.31], "O108": [-0.82, 3.1, -0.62], "Si93": [2.47, 0.43, -2.15], "O174": [2.92, -0.66, 1.41], "O197": [-2.84, 1.77, 0.72], "O172": [1.57, 1.2, 2.88], "Si97": [-2.34, 2.53, -0.61], "O192": [-2.42, 0.36, 2.88], "Si135": [2.57, -0.07, 2.88], "O200": [1.76, -2.98, 1.72], "Si89": [-3.12, 0.32, -2.46], "Si90": [-0.07, 3.43, -2.1], "Si138": [-3.1, 1.72, 2.31], "O196": [-4.0, -1.47, 0.36], "O206": [1.83, -1.26, 3.7], "O157": [0.14, 3.35, 3.2], "Si127": [1.61, 2.75, 3.38]}, "PBEsol's initial-state changes of the near atoms' lines, with no hole, eV": {"Si100 2p": 0.16, "O107 1s": 0.14, "Si105 2p": -0.11, "Si92 2p": -0.04, "O108 1s": 0.03, "Si93 2p": -0.14, "O174 1s": 0.04, "O197 1s": 0.07, "O172 1s": 0.17, "Si97 2p": 0.06, "O192 1s": 0.04, "Si135 2p": 0.06, "O200 1s": -0.02, "Si89 2p": 0.04, "Si90 2p": 0.01, "Si138 2p": 0.03, "O196 1s": 0.01, "O206 1s": 0.03, "O157 1s": 0.07, "Si127 2p": 0.09}}], "agreement_of_the_functionals_on_the_changes": {"margin": 0.1, "all methods": {"on_each_atom's_sign": {"agree": 1, "disagree": 0, "too_close_to_tell": 1}, "on_each_pair's_order": {"agree": 1, "disagree": 0}}, "r²SCAN against HSE06": {"on_each_atom's_sign": {"agree": 1, "disagree": 0, "too_close_to_tell": 1}, "on_each_pair's_order": {"agree": 1, "disagree": 0}, "mean_difference": 0.0, "mean_absolute_difference_as_percent_of_the_mean_size": 0.0, "mean_absolute_difference_in_changes_between_atoms_as_percent_of_their_mean_size": 0.0}, "PBEsol against HSE06": {"on_each_atom's_sign": {"agree": 1, "disagree": 0, "too_close_to_tell": 1}, "on_each_pair's_order": {"agree": 1, "disagree": 0}, "mean_difference": -0.005, "mean_absolute_difference_as_percent_of_the_mean_size": 8.8, "mean_absolute_difference_in_changes_between_atoms_as_percent_of_their_mean_size": 16.7}}, "median minutes for one hole on 32 CPUs, with each functional starting from the last one's orbitals": {"PBEsol": 2.3, "r²SCAN": 3.1, "HSE06": 11.5}, "run_times": ["single points of the ground state in VASP, in PBEsol, then r²SCAN, then HSE06, 2 runs (208 to 210 atoms): 1,358 to 1,495 s each on 32 vCPUs (AMD EPYC).", "single points with a core hole in VASP, in PBEsol, then r²SCAN, then HSE06, 12 runs (208 to 210 atoms): 714 to 1,314 s each on 32 vCPUs (AMD EPYC, Intel Xeon)."]}